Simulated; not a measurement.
{"material": "amorphous As₁₆Sb₁₆S₅₃Se₁₅", "family": "selector and phase-change alloys", "design": {"base": "S", "second": "As", "second_percent": 16, "third": "Se", "third_percent": 15, "fourth": "Sb", "fourth_percent": 16}, "nominal_atomic_percent": {"As": 16.0, "S": 53.0, "Sb": 16.0, "Se": 15.0}, "method": "One cell of this glass. A learned potential (a NEP) made a melt of about 100 atoms at 1400 K. The DFT code then cooled it on r²SCAN+rVV10's own forces, from 1200 to 300 K at 14 K/ps under 0.3 GPa, at Γ, with large-core PAW datasets, a cutoff of 300 eV, a smearing of 0.15 eV, steps of 7 fs and a loose convergence of the electrons. It then relaxed the atoms and the volume at 0 K, with its usual datasets. One cell's values scatter about the glass's. The load was chosen to bring six trial glasses near their measured densities when a learned potential cooled them. So fast a quench leaves more disorder than a real glass has, and the composition may really crystallise or unmix. The DFT code calculated the cells in r²SCAN+rVV10 at Γ, without spin. A cell counts as relaxed if no force is over 0.15 eV/Å. A learned potential proposes how the ions follow a strain or a field, and directions in which it slides are pinned. That can leave one cell's modulus a fifth too high. The moduli are Voigt's averages, an upper bound. Neighbours are counted within 0.4 Å of the sum of their covalent radii but not across four-membered rings, and their means are over the atoms. The mean bond length averages each kind of bond's median. The formation energy is from the elements' crystals, in the same build and at the same cutoff but on their own k-meshes, with no correction. The electrons' responses are plain r²SCAN's. ε∞ and the Born charges are by perturbation theory, on a shifted 2×2×2 mesh. The spectrum is the DFT code's, of independent electrons on a 2×2×2 mesh, with the empty bands raised by HSE06's shift. Tauc's line is fitted where α is 100,000 to 400,000 per cm. The index is at 1550 nm, from that spectrum alone. The index leaves out the defects' absorption, below the Tauc gap or under 0.25 eV in r²SCAN. From that cut up to the foot of the range of Tauc's fit, or to 0.2 eV above the cut if that is higher, ε₂ is capped by a curve of Tauc's form, (1 − cut/E)², which is scaled to meet the spectrum there, so that ε₂ falls to zero with no step. That shape is a choice. The cut, and the share of ε₂ that the cap keeps, are the whole glass's. A nearly gapless cell's index can be a fifth from the others'. In plain r²SCAN this cell's gap is 1.37 eV at Γ, but 1.30 eV on the spectrum's mesh, so a gap at Γ overstates its band gap.", "check_against_measurements": "None of these values has been checked against measurements.", "atoms_in_the_cell": {"As": 16, "S": 53, "Sb": 16, "Se": 15}, "density_g_per_cm3": 3.396, "youngs_modulus_gpa": null, "mean_coordination": 2.36, "mean_bond_length_angstrom": 2.364, "formation_energy_ev_per_atom": -0.074, "static_dielectric_constant": 9.258, "refractive_index": 2.471, "tauc_gap_ev": 1.859, "bulk_modulus_gpa": null, "shear_modulus_gpa": null, "electronic_dielectric_constant": 6.15, "hse06_gap_between_levels_at_gamma_ev": 1.871, "failures": [], "structure_relaxed_by_dft": {"cubic_cell_side_angstrom": 14.34, "positions_angstrom": {"As": [[12.322, 0.688, 3.829], [2.068, 14.221, 11.528], [7.736, 11.458, 7.035], [0.664, 5.837, 12.808], [1.287, 6.837, 9.244], [9.148, 2.291, 4.215], [8.326, 4.353, 5.451], [8.232, 7.972, 0.219], [12.441, 9.304, 1.298], [13.342, 12.222, 5.979], [9.925, 2.369, 12.643], [12.789, 4.994, 3.673], [3.641, 14.33, 3.527], [6.005, 12.104, 2.667], [8.433, 11.556, 10.54], [5.059, 9.188, 8.195]], "S": [[13.586, 10.069, 6.663], [9.433, 9.237, 5.234], [11.195, 6.603, 10.444], [9.888, 6.658, 7.368], [11.772, 1.204, 1.63], [9.402, 10.955, 8.607], [4.815, 7.561, 4.436], [6.461, 7.095, 13.549], [2.427, 2.611, 1.781], [10.273, 14.269, 1.001], [0.014, 5.72, 2.167], [1.854, 10.585, 3.972], [8.513, 2.341, 0.133], [6.777, 3.234, 8.095], [3.388, 5.958, 9.259], [0.287, 4.812, 9.326], [8.498, 2.954, 11.092], [5.622, 10.366, 12.309], [7.18, 14.27, 9.075], [13.482, 13.313, 7.932], [3.399, 6.516, 5.486], [4.823, 12.663, 4.507], [1.022, 7.578, 11.395], [13.882, 3.18, 14.121], [4.667, 1.431, 13.019], [11.284, 7.403, 1.947], [11.232, 2.181, 5.12], [2.769, 13.266, 1.722], [0.702, 10.758, 0.4], [7.413, 4.088, 14.322], [5.114, 3.921, 4.398], [6.368, 8.41, 9.869], [10.338, 4.878, 6.414], [5.779, 11.347, 8.151], [11.067, 12.446, 0.529], [3.115, 9.705, 9.238], [8.608, 10.119, 13.853], [10.9, 4.41, 13.174], [9.471, 6.292, 9.341], [0.331, 8.843, 1.036], [7.582, 9.389, 6.081], [2.493, 5.926, 14.246], [11.951, 10.425, 11.95], [4.63, 0.385, 7.135], [7.949, 12.057, 3.767], [10.917, 13.262, 3.842], [3.114, 1.548, 6.315], [13.971, 5.185, 5.586], [11.686, 7.009, 3.91], [0.731, 12.491, 10.848], [5.9, 4.952, 10.769], [3.996, 4.812, 13.389], [12.601, 10.284, 3.319]], "Sb": [[6.165, 13.803, 13.506], [7.924, 5.289, 12.042], [2.135, 4.843, 3.018], [4.699, 7.061, 11.117], [4.879, 2.974, 0.526], [5.868, 5.815, 2.949], [9.674, 9.54, 11.73], [3.332, 10.788, 11.504], [0.699, 12.152, 2.529], [9.149, 10.113, 2.918], [11.871, 12.782, 12.493], [1.494, 13.005, 8.519], [8.563, 1.574, 7.858], [1.68, 3.899, 11.154], [0.032, 9.032, 4.559], [5.329, 1.552, 9.206]], "Se": [[0.931, 3.52, 4.953], [0.408, 1.807, 1.231], [1.867, 0.042, 5.259], [8.356, 5.915, 3.627], [4.626, 4.899, 6.369], [14.119, 2.276, 12.098], [12.017, 4.709, 11.265], [4.834, 11.556, 14.028], [1.677, 1.126, 9.477], [9.694, 13.477, 11.322], [7.003, 8.83, 2.129], [7.886, 0.723, 5.502], [10.974, 12.758, 5.973], [6.358, 0.037, 1.71], [4.129, 13.168, 10.711]]}}, "notes_on_the_results": {"why_null": "Values of youngs_modulus_gpa, bulk_modulus_gpa and shear_modulus_gpa that aren't known to be sound are left out."}, "run_times": ["melt and quench on a learned NEP in LAMMPS, and an anneal on PET-MAD-S 1.6, of which only 4 hot melts are used here, 6 runs (100 atoms): 1,235 to 1,287 s each on 4 vCPUs (AMD EPYC).", "r²SCAN+rVV10 dynamics in the DFT code, for one of a quench's four stages, 16 runs (100 atoms): 264 to 570 s each on one H100.", "r²SCAN+rVV10 relaxation, 4 runs (100 atoms): 158 to 301 s each on 8 vCPUs (AMD EPYC, Intel Xeon).", "r²SCAN optical spectrum and HSE06 levels in the DFT code, 4 runs (100 atoms): 224 to 377 s each on 16 vCPUs (Intel Xeon).", "r²SCAN+rVV10 elastic constants in the DFT code, with the ions' moves proposed by the learned potential PET-MAD-S 1.6, 4 runs (100 atoms): 174 to 323 s each on 16 vCPUs (AMD EPYC, Intel Xeon).", "r²SCAN response to a field in the DFT code, 4 runs (100 atoms): 16 to 33 s each on one H100.", "r²SCAN+rVV10 force constants in the DFT code, along moves proposed by the learned potential PET-MAD-S 1.6, 4 runs (100 atoms): 128 to 145 s each on 16 vCPUs (AMD EPYC)."]}